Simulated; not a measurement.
{"formula": "Ti7Rh", "space_group": "Immm", "property": "vacancy", "of": {"defect": "Ti vacancy", "charge": 0}, "method": {"name": "r²SCAN supercell, relaxed in a fixed cell", "program": "dft", "known_error": "In 25 pure metals the vacancy's energy was 0.3 eV from the measured one on average and up to 1.1 eV off; no alloy or metallic compound was checked, and of magnetic compounds only two oxides, whose O vacancies were 0.3 and 0.9 eV too high."}, "notes": ["An element's sites are numbered in the order in which the structure lists them."], "caution": "The crystal's structure or ground state is in some doubt; see the notes after the results.", "values": {"formation_energy_with_its_atom_put_in_its_element_eV": null, "element_as": null, "change_of_net_moment_muB": null}, "structure": {"cell": {"a": 3.091, "b": 4.525, "c": 18.902}, "sites": [["Ti", "2a", 0, 0, 0], ["Ti", "4i", 0, 0, 0.2644], ["Ti", "4j", 0.5, 0, 0.1312], ["Ti", "4j", 0.5, 0, 0.3894], ["Rh", "2c", 0.5, 0.5, 0]], "relaxed_in": "r²SCAN", "starting_structure": "a calculated one from the Alexandria database"}, "ground_state": {"method": "r²SCAN", "program": "dft", "energy_above_hull_meV_per_atom": 48, "magnetic_order": "antiferromagnetic"}, "notes_on_the_results": {"notes": ["Its energy isn't settled. The supercell's run with the atom put back didn't finish, so it isn't known how much the crystal itself gains by distorting. One Ti lies 6.7 Å away, about as far as the supercell reaches, yet its bond to one Ti, which is 4.8 Å from the defect, goes from 3.09 to 3.56 Å. So the distortion may be that of the defect and its copies together, and a lone one's may differ. It changes the moments of atoms over 5.1 Å away by up to 0.6 μB, so the supercell has left the crystal's magnetic state. In a supercell of 64 atoms that repeats every 10.3 Å, the calculation gave 1.48 eV for the vacancy on Ti4, against ω-Ti (space group P6/mmm, lower in r²SCAN than its usual form). The cell's net moment changed by 1.30 μB. A lone vacancy's energy in this crystal may be very different, so nothing here counts as a value. A learned potential (PET-OMat) gave DFT its first guess.", "The remaining notes are on the crystal's structure and ground state.", "Only some starts reach its moments, and DFT often gives such a metal moments that the real one lacks, so this one's may not be real."]}, "run_times": {"this_property": ["The learned potential PET-OMat, relaxations of a supercell with a vacancy (63 atoms, 4 defect positions): 47 s on 16 vCPUs (AMD EPYC).", "r²SCAN relaxation in a fixed cell, 6 runs (63 atoms, 16 k-points, spin-polarised): from 5.5 min to 14 min (both of those: 7 steps) on 16 vCPUs, summing to 56 min.", "r²SCAN single point, 7 runs (spin-polarised): from 30 s (16 atoms, 64 k-points) to 23 min (63 atoms, 150 k-points) on 16 vCPUs (AMD EPYC), summing to 46 min.", "r²SCAN relaxation in a fixed cell, with its SCF unconverged (64 atoms, 16 k-points, spin-polarised): 28 min on 16 vCPUs (AMD EPYC).", "r²SCAN relaxation in a fixed cell, unfinished (64 atoms, 16 k-points, spin-polarised): 5.0 h on 32 vCPUs (AMD EPYC).", "Together these used 195 vCPU-hours.", "Its runs, timed or not, include those on the perfect crystal, but not any shared ones behind its element's energy."]}}